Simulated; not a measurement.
{"formula": "NbCoGe", "space_group": "F-43m", "property": "effective masses", "method": {"name": "r²SCAN without spin–orbit coupling or phonons, as the bare bands' conductivity masses, averaged over each edge's carriers at 300 K", "program": "The DFT code and BoltzTraP2 26.3.1", "known_error": "We have no test on the edges of a gap that may lie between d levels, whose masses depend strongly on the functional."}, "notes": ["The distance to the next band is the least at one k-point, among the states within 0.1 eV of the edge.", "Spin–orbit coupling splits a degenerate valence top, and in our tests on nine cubic crystals made the holes' density-of-states mass 1.8 times lighter.", "The remaining notes are on the crystal's structure and ground state.", "In an intermetallic compound, boride, carbide or silicide of a transition metal, the gap in r²SCAN can be too wide as well as too narrow."], "caution": "Some of these results are doubtful; see the notes after them.", "structure": {"cell": {"a": 5.67}, "sites": [["Nb", "4a", 0, 0, 0], ["Co", "4c", 0.25, 0.25, 0.25], ["Ge", "4b", 0.5, 0.5, 0.5]], "relaxed_in": "r²SCAN", "starting_structure": "a calculated one from the Alexandria database"}, "values": {"electron_mass_mₑ": 1.2, "electron_density_of_states_mass_mₑ": 3.7, "effective_density_of_conduction_states_at_300_K_per_cm3": 1.8e+20, "conduction_bottom_at": "X", "distance_to_the_next_conduction_band_eV": 0.0, "hole_mass_mₑ": 1.0, "hole_density_of_states_mass_mₑ": 6.3, "effective_density_of_valence_states_at_300_K_per_cm3": 3.9e+20, "valence_top_at": "L", "distance_to_the_next_valence_band_eV": 0.0}, "ground_state": {"method": "r²SCAN", "program": "dft", "energy_above_hull_meV_per_atom": 0, "magnetic_order": "none"}, "notes_on_the_results": {"notes": ["Two bands meet at the conduction bottom, to within 5 meV.", "Two bands meet at the valence top, to within 5 meV.", "HSE06 puts the valence top at W, so the holes' masses may differ from these."]}, "run_times": {"this_property": ["r²SCAN single point with band energies, 6 runs (3 atoms, 6×6×6 k-mesh): from 5 s (bands at 47 k-points) to 12 s (bands at 320 k-points) on 4 vCPUs (AMD EPYC), summing to 50 s.", "BoltzTraP2, band interpolation and Boltzmann transport (3 atoms, 4 bands, 630 irreducible k-points): 56 s on 4 vCPUs (AMD EPYC).", "Together these used 7.1 vCPU-minutes."]}}